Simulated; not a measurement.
{"material": "amorphous InGaZnO₄", "defect": "F in place of O", "method": "These results are calculated by density functional theory, in the hybrid HSE06 unless a key names another functional. The film is modelled by 6 periodic cells, with no surface, which were chosen from 8 for a low energy and a wide gap. First the learned potential PET-MAD-S 1.6 quenched them from the melt at about 60 K/ps, with springs to keep hot anions from pairing. r²SCAN then aged each by keeping whichever of over 100 local disturbances lowered it, and r²SCAN+rVV10 relaxed it to zero stress. Plain r²SCAN then relaxed its atoms once more. Each site is a random O atom of a cell. The film only relaxes about the defect, and isn't melted or annealed with it, so an impurity that was there during growth may be bonded otherwise. Our plane-wave PAW DFT code relaxed each charge at fixed volume and spin, first in r²SCAN (500 eV) from distorted starts and from the neighbouring charges' structures, and then in HSE06 (450 eV) from the best of those, at the k-point (¼, ¼, ¼), with Γ too for the band edges. Spin–orbit coupling and zero-point motion are left out. Charged cells have Kumagai and Oba's correction, and vertical levels that of Gake et al., both in our own code, with the film's dielectric constants from perturbation theory in r²SCAN, at Γ in one to three of its cells.", "known_error": "In our tests, mostly on vacancies, H and main-group guests in oxides and nitrides, a site's thermodynamic level in HSE06 moved by 0.05 eV in VASP at the same structures (root mean square), by 0.2 in a cell four times as large, and by 0.2 with 60% more starts, which moved a mean of six sites by 0.1. Most hardly moved, and a few by 1 eV or more. Those starts moved HSE06's vertical levels by 0.4 eV, and formation energies in both HSE06 and r²SCAN by 0.2, apart from two sites in Si₃N₄. Where we compared them, HSE06's gaps of such cells lay from about 1.5 eV under measured ones (SiO₂ and AlN) to about 1 over (Nb₂O₅), so whether a level near an edge is in a real film's gap isn't settled.", "check_against_measurements": "In HSE06, eleven vertical levels in amorphous oxides were 0.9 eV from measured absorption, photoemission and detrapping energies (root mean square), which misses our bar of 0.6, though an absorption also has the attraction that these leave out. The error in a change was 1.2 eV, against 2.1 for predicting none. HSE06's thermodynamic levels in two silicate glasses failed against redox potentials in melts: under 80% of pairs were in order, and changes were worse than predicting none. A melt compensates each charge and these cells don't, and the errors follow the defect's charge, by about 1 eV for each unit.", "definitions": "A level is the Fermi level at which two relaxed charges are equal in energy, whatever barrier lies between them. A vertical level keeps the atoms of its first charge, and has no attraction between electron and hole. Each method's edges are its own highest filled and lowest empty levels of the same cell with nothing added. They can be tail states, and they and the film's own traps can lie on the miscoordinated atoms that a fast quench leaves. U is the level at which a charge gains an electron less that at which it loses one. It is given only at sites where every carrier is on or beside the defect, so its mean needn't be the difference of the mean levels. A carrier counts as spread if under about half of it lies in a sphere of 15 atoms' volume. So small a cell can't hold a shallow, hydrogen-like state. A state with no unpaired electron is spin-restricted. Each method has its own state of each charge, which is the lowest that it found, except that one with a spread carrier has to be 0.7 eV lower to count, and one with a carrier trapped elsewhere 0.5 eV. Charges that weren't tried can be lower, as the film itself can trap further carriers. A bond is any contact within 0.45 Å of the covalent radii's sum that no third atom bridges at over 80°. Formation energies have the Fermi level at the method's own valence edge, and exchange atoms with F₂ molecules and O₂ molecules. They leave out what the glass itself gained, where undoing the defect shows a gain. An atom's spin or share is that in its Voronoi cell.", "charges_tried": ["+1", "0", "−1"], "site": "1 of 6", "place_angstrom": [7.02, 4.96, 10.36], "bonds_of_the_O_that_was_there_in_r2scan": "Ga at 1.87, In at 2.07, In at 2.13 Å", "the_host_cells_atoms_by_number_of_bonds_in_r2scan": {"Ga": {"4": 6, "5": 8, "6": 1}, "In": {"5": 6, "6": 9}, "O": {"2": 1, "3": 20, "4": 38, "5": 1}, "Zn": {"4": 11, "5": 3, "6": 1}}, "structure_before_relaxing_made_from_the_r2scan_host": {"lattice_angstrom": [[10.942, -0.154, -0.306], [-0.154, 10.827, 0.158], [-0.302, 0.157, 10.75]], "positions_angstrom": {"Ga1": [3.92, 10.62, 8.98], "Ga2": [4.67, 2.75, 1.48], "Ga3": [8.18, 0.43, 5.32], "Ga4": [5.01, 9.77, 6.33], "Ga5": [0.41, 10.18, 9.8], "Ga6": [4.98, 7.7, 8.51], "Ga7": [7.88, 6.59, 10.1], "Ga8": [2.89, 10.76, 1.01], "Ga9": [5.82, 5.01, 3.67], "Ga10": [0.45, 5.38, 10.34], "Ga11": [8.26, 3.6, 6.56], "Ga12": [8.92, 6.56, 2.73], "Ga13": [6.26, 7.88, 3.9], "Ga14": [7.44, 6.81, 6.64], "Ga15": [8.37, 9.06, 1.46], "In16": [-0.2, 1.94, 5.29], "In17": [5.55, 2.37, 5.08], "In18": [5.66, 10.84, 2.97], "In19": [5.35, 5.43, 0.11], "In20": [1.69, 7.91, 7.05], "In21": [1.86, 0.28, 6.72], "In22": [2.35, 1.67, 3.27], "In23": [3.07, 6.03, 2.58], "In24": [0.12, 4.09, 2.6], "In25": [2.75, 7.51, -0.29], "In26": [2.45, 4.02, 5.53], "In27": [0.57, 8.9, 2.4], "In28": [7.82, 9.44, 8.82], "In29": [8.68, 3.73, 10.2], "In30": [10.15, 1.23, 0.97], "O31": [9.84, 9.07, 9.24], "O32": [10.08, 5.34, 3.38], "O33": [4.79, 6.64, 4.02], "O34": [7.09, 9.92, 10.76], "O35": [3.82, 6.34, 9.24], "O36": [3.52, 3.52, 7.54], "O37": [9.29, 3.31, 8.1], "O38": [1.39, 9.42, 11.23], "O39": [9.79, 8.13, 3.26], "O40": [4.58, 4.26, 5.17], "O41": [9.6, 5.67, 9.81], "O42": [1.33, 4.12, 9.21], "O43": [6.87, 3.57, 4.03], "O44": [8.33, 0.29, 7.45], "O45": [0.33, 1.56, 7.42], "O46": [2.93, 1.9, 1.26], "O47": [1.66, 6.07, 0.93], "O48": [4.3, 7.04, 1.15], "O49": [4.81, 9.42, 4.46], "O50": [6.53, 3.07, 7.01], "O51": [3.78, 11.0, 7.17], "O52": [2.11, 4.25, 3.4], "O53": [8.77, 2.26, 5.42], "O54": [2.21, -0.34, 2.62], "O55": [9.93, 10.03, 1.48], "O56": [2.04, 1.89, 5.3], "O57": [8.43, 5.36, 6.09], "O58": [6.29, 0.52, 5.81], "O59": [2.82, 0.84, 9.75], "O60": [5.72, 6.28, 7.21], "O61": [6.14, 7.41, 10.08], "O62": [4.22, 3.69, 10.53], "O63": [6.76, 8.94, 2.45], "O64": [2.45, 5.96, 6.43], "O65": [1.06, 6.87, 9.0], "O66": [7.18, 8.17, 5.47], "O67": [4.83, 4.52, 2.15], "O68": [5.95, 9.24, 7.88], "O69": [6.26, 1.79, 1.43], "O70": [7.18, 6.3, 3.23], "O71": [4.48, 1.68, 3.42], "O72": [1.47, 9.47, 5.53], "O73": [0.13, 1.08, 10.25], "O74": [8.47, 7.42, 11.72], "O75": [7.66, 0.65, 3.5], "O76": [-0.36, 7.47, 6.56], "O77": [9.75, 10.63, 5.23], "O78": [3.97, 8.96, 9.68], "O79": [1.44, 9.65, 8.36], "O80": [11.18, 1.84, 2.84], "O81": [5.44, 1.08, 9.13], "O82": [4.58, 10.18, 1.33], "O83": [0.31, 4.06, 5.92], "O84": [2.0, 7.68, 3.3], "O85": [8.15, 7.33, 8.29], "O86": [9.11, 3.06, 1.6], "O87": [3.84, 8.24, 6.88], "O88": [8.72, 1.49, -0.64], "O89": [0.32, 3.55, 0.58], "Zn90": [0.23, 3.51, 7.78], "Zn91": [1.79, 2.4, -0.31], "Zn92": [9.68, 1.3, 8.42], "Zn93": [5.19, 4.44, 7.19], "Zn94": [7.72, 2.47, 2.73], "Zn95": [6.65, 0.99, 10.67], "Zn96": [2.66, 5.19, 8.29], "Zn97": [6.65, 1.21, 7.69], "Zn98": [10.31, 8.85, 5.02], "Zn99": [5.57, 8.6, 0.63], "Zn100": [10.29, 5.62, 5.32], "Zn101": [4.0, 2.49, 9.1], "Zn102": [2.89, 9.17, 4.14], "Zn103": [4.2, 6.64, 5.83], "Zn104": [10.15, 7.34, 8.29], "F105": [7.02, 4.96, 10.36]}}, "gap_in_hse06_ev": 2.77, "gap_in_r2scan_ev": 1.57, "levels": [{"charges": "+1/0", "above_valence_edge_in_hse06_ev": null, "below_conduction_edge_in_hse06_ev": null, "notes_on_hse06": ["Here there is no value, as a carrier is spread over the cell at charge 0."]}, {"charges": "0/−1", "above_valence_edge_in_hse06_ev": null, "below_conduction_edge_in_hse06_ev": null, "notes_on_hse06": ["Here there is no value, as a carrier is spread over the cell at charge 0 and −1."]}], "states_in_hse06": [{"charge": "+1", "unpaired_electrons": 0, "lowest_of_the_charges_tried_at_fermi_levels": "throughout the gap", "formation_energy_in_hse06_ev": -3.5, "formation_energy_in_r2scan_ev": -2.54, "correction_included_in_hse06_ev": 0.14, "bonds_of_the_added_F": "Ga at 2.04, In at 2.15, In at 2.36 Å", "unpaired_electrons_tried_in_either_method": [0], "starts": {"HSE06": 1, "r²SCAN": 6}, "largest_force_ev_per_angstrom": 0.032, "relaxed_positions_of_atoms_that_moved_over_0.15_angstrom": {"In19": [5.19, 5.46, 0.14], "In29": [8.84, 3.63, 10.21], "O31": [9.85, 9.21, 9.15], "O61": [6.13, 7.18, 10.1], "Zn104": [10.17, 7.53, 8.18], "F105": [7.06, 4.82, 10.43]}}, {"charge": "0", "unpaired_electrons": 1, "carriers": "some spread over the cell", "bonds_of_the_added_F": "Ga at 2.04, In at 2.16, In at 2.36 Å", "atoms_with_most_spin": [{"atom": "In27", "spin": 0.03, "from_the_added_atom_angstrom": 6.3, "bonds": "O at 2.07, O at 2.11, O at 2.21, O at 2.22, O at 2.24 Å"}], "unpaired_electrons_tried_in_either_method": [1], "starts": {"HSE06": 3, "r²SCAN": 12}, "largest_force_ev_per_angstrom": 0.01, "relaxed_positions_of_atoms_that_moved_over_0.15_angstrom": {"In19": [5.18, 5.47, 0.14], "In29": [8.84, 3.64, 10.21], "O31": [9.85, 9.21, 9.16], "O61": [6.13, 7.18, 10.1], "Zn104": [10.17, 7.53, 8.18]}}, {"charge": "−1", "unpaired_electrons": 0, "carriers": "some spread over the cell", "bonds_of_the_added_F": "Ga at 2.04, In at 2.16, In at 2.36 Å", "other_minima": [{"uncorrected_energy_over_this_in_hse06_ev": 0.94, "unpaired_electrons": 2}], "unpaired_electrons_tried_in_either_method": [0, 2], "starts": {"HSE06": 2, "r²SCAN": 19}, "largest_force_ev_per_angstrom": 0.026, "relaxed_positions_of_atoms_that_moved_over_0.15_angstrom": {"In19": [5.18, 5.47, 0.14], "In29": [8.84, 3.64, 10.21], "O31": [9.86, 9.2, 9.16], "O61": [6.12, 7.19, 10.1], "Zn104": [10.17, 7.52, 8.17]}}]}